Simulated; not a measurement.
{"step": "CO2* → CO* + O*", "covered_by": "CO*, 12 in the cell, or 8.9 a nm²", "face": "Ru(10-15)", "about": "Part of a network of reactions for the thermal atomic layer deposition of Ru on itself. The slab was cut from the crystal at rev-vdW-DF2's lattice (a = 2.711, c = 4.276 Å), and is 7.2 Å thick, with its lowest 50% of atoms held. It has narrow (0001) terraces, between steps of both close-packed sorts. In rev-vdW-DF2's tests of this slab with Cl, CO and an adatom, a finer k-mesh than the energies' moved an energy of adsorption by up to 0.01 eV (0.6%), a wider cell (where the site was the same) by 0.01 eV (0.6%), and more held layers by 0.13 eV (7.0%), where the percentages are of those energies' mean size.", "method": "Plane-wave PAW DFT in our DFT code. rev-vdW-DF2 made the structures and vibrations, from starts that learned potentials proposed, and r²SCAN+rVV10, optB88-vdW and RPBE are single points on those structures. optB88-vdW is close kin to rev-vdW-DF2, so their agreement shows little. RPBE has no dispersion, so it binds large fragments too weakly, to the slab and to each other. A star marks what is adsorbed. Energies are electronic, with no zero-point energy unless they say so. PET-MAD ran with D3 dispersion. The slab is Ru80, with its lowest 40 atoms held, in a cell of 1.35 nm² by 22.5 Å, with a dipole correction. Its k-mesh is 2×2 shifted for structures and 3×3 for energies, which are extrapolated from a Gaussian smearing of 0.2 eV. Each energy had a search for lower electronic states. rev-vdW-DF2's also tested for a magnet, and the other methods have spin only where it found one. In a bond or a structure the slab's atoms are marked (s) and the layer's (l), and z is from the slab's highest atom under the layer alone. Atoms count as bonded within 1.22 times the sum of their covalent radii plus 0.1 Å, and hollows of different stacking aren't told apart. Wavenumbers are with the slab held still, so by the reduced mass the stretch of a bond to one of its atoms is too low, by up to about half where that atom is much the lighter. The layer is held still too, so the stretch of a heavy atom's bond to one of its light atoms can be several times too low. The layer's copies are spectators, and whatever the equation names is added to them. Every structure has that same count, which stay whole on the slab but are arranged anew, and its energy is taken against the layer alone, as its own search arranged it, which needn't be the lowest way. What is added can squeeze the spectators into the rest of a small cell, which can cost more than on a wide face at this coverage. Only a metal atom that is added, bare or in a complex, may bond to spectators, and not if one of its ligands is their like. Any other bond to one counts as another species, and so as another step. Whether such a layer would form, or last at a process's temperature, isn't tested here. Each reactant and product is at its lowest found, in a cell of its own with the whole layer.", "the_layer_alone_in_rev-vdW-DF2": {"copies_by_their_bonds": {"C to 2 Ru": 8, "C to 1 Ru": 4}}, "search": "The learned potential PET-MAD began 18 scans and 40 guesses with the bonds half made, tried tops in 64 further arrangements of the spectators, and refined the lowest. DFT tried 2 of its lowest paths, and a lower one may exist. Moves between sites, of the spectators too, are taken to be faster than the step.", "known_errors": ["Against 15 barriers of small molecules on Ru, Rh, Ir and NiAl, derived from measurements (three are those of functionals that match molecular beams, one of them RPBE), the mean absolute error was 0.41 eV (46% of the mean size) in rev-vdW-DF2, 0.50 (55%) in r²SCAN+rVV10, 0.35 (39%) in optB88-vdW and 0.16 (18%) in RPBE. On average rev-vdW-DF2 put the 7 from the gas 0.56 eV (77%) too low, the 5 splittings on the surface 0.29 eV (31%) too low and the 3 recombinations 0.28 eV (22%) too high. In rev-vdW-DF2, 29 differences between them of over 0.2 eV (0.87 on average) were 58% off, and 86% had the right sign. So rev-vdW-DF2 missed our pass mark (0.2 eV and 25%, with differences under 50% off and 85% right in sign). RPBE met it. Trends between faces are barely tested. No measured case had a halogen, a precursor or a large ligand, or was on Mo or a silicide.", "That check is of clean faces. Among spectators only two values were checked, water's binding among O on Ru and CO's barrier to burning among O on Rh (with 0.44 of a layer, against the measured 0.5), and the mean absolute error was 0.18 eV (20% of the mean size) in rev-vdW-DF2, 0.33 (37%) in r²SCAN+rVV10, 0.18 (21%) in optB88-vdW and 0.27 (30%) in RPBE. These are too few for a pass.", "A lower arrangement may exist. A fragment that is no step's reactant has seldom had such a start.", "Of 161 random states and tops on covered faces, a search twice as long from another seed found one lower by over 0.1 eV for 29 (18%), by 1.12 eV at most, and only a higher one for 25. It found one for 1 of the 2 that had none.", "In 14 random cases with no spin in the narrower cells, VASP's r²SCAN+rVV10 gave the saddles' heights over their two ends within 0.008 eV of this program's on average (1.0% of their mean size), and 0.04 eV at worst."], "outcome": "The top is a saddle that was converged on DFT's forces, with a negative curvature along its mode. DFT relaxations from its two sides gave the structures before and after it. Those could stop at 0.05 eV/Å, so either may be a shelf and no true minimum.", "top_above_the_reactants_eV": {"covered": {"rev-vdW-DF2": 0.71, "r²SCAN+rVV10": 0.8, "optB88-vdW": 0.71, "RPBE": 0.7, "range": "0.10 eV, 14% of their mean size (0.09 eV without RPBE)"}, "clean": {"rev-vdW-DF2": 0.54, "r²SCAN+rVV10": 0.62, "optB88-vdW": 0.55, "RPBE": 0.56}}, "top_above_the_free_molecule_eV": {"covered": {"rev-vdW-DF2": 0.29, "r²SCAN+rVV10": 0.06, "optB88-vdW": 0.35, "RPBE": 1.72, "range": "1.66 eV, 274% of their mean size (0.29 eV without RPBE)", "signs": "agree"}, "clean": {"rev-vdW-DF2": -0.65, "r²SCAN+rVV10": -0.86, "optB88-vdW": -0.59, "RPBE": 0.37}}, "top_above_the_products_eV": {"covered": {"rev-vdW-DF2": 1.15, "r²SCAN+rVV10": 1.26, "optB88-vdW": 1.03, "RPBE": 0.91, "range": "0.35 eV, 32% of their mean size (0.23 eV without RPBE)"}, "clean": {"rev-vdW-DF2": 1.53, "r²SCAN+rVV10": 1.62, "optB88-vdW": 1.52, "RPBE": 1.55}}, "reaction_energy_eV": {"covered": {"rev-vdW-DF2": -0.44, "r²SCAN+rVV10": -0.46, "optB88-vdW": -0.33, "RPBE": -0.22, "range": "0.24 eV, 66% of their mean size (0.13 eV without RPBE)", "signs": "agree"}, "clean": {"rev-vdW-DF2": -0.99, "r²SCAN+rVV10": -1.0, "optB88-vdW": -0.97, "RPBE": -0.99}}, "rise_of_the_top_from_the_clean_face_eV": {"rev-vdW-DF2": 0.94, "r²SCAN+rVV10": 0.92, "optB88-vdW": 0.94, "RPBE": 1.35, "range": "0.43 eV, 41% of their mean size (0.02 eV without RPBE)", "signs": "agree"}, "rates": {"about": "By transition-state theory, at kT/h over the highest in free energy of the top and the two sides, with no tunnelling, diffusion or count of equivalent paths. Where two fragments meet, a constant is per site, and is to be multiplied by both coverages. The adsorbate's atoms vibrate harmonically on a rigid slab, with imaginary modes and those under 50 cm⁻¹ raised to that, which understates the entropy of what is loosely bound. They leave out the layer's own vibrations and the entropy of its arrangements.", "°C": [200, 300, 400], "forward": {"rev-vdW-DF2_zero_point_change_to_the_top_eV": -0.06, "rev-vdW-DF2_prefactor_over_the_top_at_300_°C_per_s": "9.2e+12", "log10_rate_constant_per_s": {"rev-vdW-DF2": [6.0, 7.3, 8.2], "r²SCAN+rVV10": [5.0, 6.5, 7.5], "optB88-vdW": [6.0, 7.3, 8.2], "RPBE": [6.1, 7.3, 8.2], "range": [1.1, 0.8, 0.7], "range_without_RPBE": [1.0, 0.8, 0.7]}}, "backward": {"rev-vdW-DF2_zero_point_change_to_the_top_eV": -0.01, "rev-vdW-DF2_prefactor_over_the_top_at_300_°C_per_s": "5.9e+12", "log10_rate_constant_per_s": {"rev-vdW-DF2": [0.6, 2.7, 4.2], "r²SCAN+rVV10": [-0.6, 1.7, 3.4], "optB88-vdW": [1.8, 3.8, 5.1], "RPBE": [3.1, 4.8, 6.0], "range": [3.7, 3.1, 2.6], "range_without_RPBE": [2.4, 2.1, 1.7]}}, "from_the_gas": {"about": "Of an ideal gas that is trapped at every collision, and then either leaves or takes this step, on 15 sites a nm². It assumes a free way to where the path begins, which may be a ready hole in the layer, so the real chance may be orders of magnitude lower.", "collisions_per_site_and_s_at_10_Pa": [12000.0, 11000.0, 10000.0], "log10_chance_per_collision_if_the_way_in_is_free": {"rev-vdW-DF2": [-6.5, -5.9, -5.5], "r²SCAN+rVV10": [-4.0, -3.9, -3.8], "optB88-vdW": [-7.1, -6.5, -6.0], "RPBE": [-21.7, -18.5, -16.2], "range": [17.7, 14.6, 12.4], "range_without_RPBE": [3.1, 2.6, 2.2]}}}, "in_rev-vdW-DF2": {"apart": {"CO2*": "O to 2 Ru; C to 2 Ru; O to 1 Ru", "CO*": "C to 3 Ru; O to 2 Ru", "O*": "O to 2 Ru"}, "along_the_path": {"before": {"eV_against_the_top_on_the_structures_mesh": -0.69, "parting_O1–C2_Å": 1.33, "bonded": "O to 2 Ru; C to 3 Ru; O to 1 Ru"}, "top": {"eV_against_the_top_on_the_structures_mesh": 0.0, "parting_O1–C2_Å": 1.9, "bonded": "O to 2 Ru; C to 3 Ru; O to 1 Ru"}, "after": {"eV_against_the_top_on_the_structures_mesh": -0.49, "parting_O1–C2_Å": 2.87, "bonded": "O to 2 Ru; C to 3 Ru"}}, "at_the_top": {"bonds_to_the_slab_Å": {"O1–Ru(s)": [1.94, 1.99], "C2–Ru(s)": [2.1, 2.12, 2.25], "O3–Ru(s)": [2.2]}, "own_bonds_Å": {"C2–O3": 1.24}, "bader_charge_e": -1.14, "bader_charges_e": {"O1": -0.74, "C2": 0.65, "O3": -1.04}, "work_function_eV": {"the_layer_alone": 6.73, "with_it": 6.72}, "wavenumbers_cm-1": "416i 222 246 314 336 380 395 577 1439", "to_the_nearest_spectators_Å": ["O3–C(l) 2.88", "O3–C(l) 2.89", "O1–C(l) 2.93"], "structure_Å": "O1 0.00 0.00 1.01; C2 -1.65 -0.17 0.07; O3 -2.48 -0.26 0.99; Ru(s) 0.95 -1.23 -0.15; Ru(s) 0.67 1.49 -0.13; Ru(s) -1.27 -1.49 -1.52; Ru(s) -1.57 1.22 -1.52; Ru(s) -3.69 -0.38 -0.85; C(l) -3.34 2.49 1.03; C(l) -2.72 -3.14 1.03; C(l) 0.30 2.88 1.46"}}, "notes": ["In RPBE the reactant lies above the free molecule at this structure, so barriers and rates from that state mean little there."], "doubts": ["The barrier to getting through the layer from the gas has no estimate here, and may be what limits this step."], "run_times": ["a search for a fragment's layers with the learned potential PET-MAD (136 atoms): 5,752 s on 16 vCPUs (AMD EPYC).", "anneals by molecular dynamics, and relaxations with a learned potential, and not DFT (104 atoms): 30 s on one shared H100.", "relaxations with a learned potential, and not DFT (104 atoms): 5 s on one shared H100.", "rev-vdW-DF2 relaxation of a slab in our DFT code, 5 runs (104 atoms): 330 to 638 s each on 16 vCPUs (AMD EPYC).", "rev-vdW-DF2 single point on a slab in our DFT code, with a search for lower electronic states, 4 runs (104 to 107 atoms): 49 to 602 s each on 16 vCPUs (AMD EPYC).", "a search for a fragment's poses with the learned potential PET-MAD (83 atoms): 687 s on 16 vCPUs (Intel Xeon).", "a search for a step's saddles with the learned potential PET-MAD, 2 runs (83 to 107 atoms): 648 to 1,866 s each on 16 vCPUs (Intel Xeon).", "a search for a fragment's poses among spectators with the learned potential PET-MAD (107 atoms): 469 s on 16 vCPUs (AMD EPYC).", "rev-vdW-DF2 search for a saddle and its ends in our DFT code, with the learned potential PET-MAD choosing the steps (107 atoms): 1,279 s on 16 vCPUs (AMD EPYC).", "r²SCAN+rVV10 single point on a slab in our DFT code, with a search for lower electronic states, 2 runs (104 to 107 atoms): 212 to 272 s each on 16 vCPUs (AMD EPYC).", "optB88-vdW single point on a slab in our DFT code, with a search for lower electronic states, 2 runs (104 to 107 atoms): 73 to 87 s each on 16 vCPUs (AMD EPYC, Intel Xeon).", "RPBE single point on a slab in our DFT code, with a search for lower electronic states, 2 runs (104 to 107 atoms): 56 to 60 s each on 16 vCPUs (AMD EPYC).", "rev-vdW-DF2 force constants of an adsorbate by finite differences in our DFT code (107 atoms): 701 s on 16 vCPUs (Intel Xeon)."]}